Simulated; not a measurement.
{"formula": "Co2VAl", "space_group": "Fm-3m", "property": "surface energy and work function", "of": {"face": "(1 1 1)", "termination": "half a plane of Al, with Co at 0.82 Å beneath it as cut"}, "method": {"name": "r²SCAN on a slab", "program": "dft", "known_error": "In our r²SCAN tests on four faces of Fe and Ni, work functions were 0.25 to 1.0 eV too low, and Fe's mean surface energy matched measurement; other magnets' are untested."}, "notes": ["Those differ slightly, which adds to the error of any difference between the runs, and can by itself fail a check.", "The slab was started in the crystal's magnetic order, and no other was tried at the face.", "The surface stress is rough: in our test on one face of a metal, it went from 0.8 to 1.9 N/m with the mesh and the thickness.", "The moments are sizes, for each element's outermost atoms, however deep those lie. Each is within a sphere whose radius is about 0.4 of its atom's shortest bond, so a change in that bond at the face changes the value by that alone.", "The cut leaves half of one plane on each side, and a face that ends in a whole plane can have very different values.", "The cut breaks 28.2 Co–Al (2.48 Å), 21.2 Co–Co (2.86 Å), 21.2 V–Al (2.86 Å) and 14.1 Co–V (2.48 Å) bonds per nm², for the two new faces together.", "The slab is bare and stoichiometric. A learned potential (PET-OMat) chose its cut and starting positions, from which r²SCAN relaxed it. A reconstruction may have been missed, and no other thickness was tried.", "The remaining notes are on the crystal's structure and ground state.", "r²SCAN can give a metal moments that are too large, or that the real one lacks, and can choose the wrong order."], "structure": {"cell": {"a": 5.72}, "sites": [["Co", "8c", 0.25, 0.25, 0.25], ["V", "4a", 0, 0, 0], ["Al", "4b", 0.5, 0.5, 0.5]], "relaxed_in": "r²SCAN", "starting_structure": "a calculated one from the Materials Project", "slab": {"atoms": 32, "thickness_A": 13.2, "surface_cell": {"a": 4.04, "b": 7.01, "gamma": 90.0}}}, "values": {"surface_energy_J_per_m2": 3.14, "work_function_eV": 4.5, "tensile_surface_stress_averaged_over_directions_N_per_m": 2.1, "outer_atoms_move_out_from_slab_middle_A": {"Al": -0.1}, "moment_within_spheres_of_topmost_atoms_μB": {"Co": 1.35}, "their_moment_within_spheres_in_the_crystal_μB": {"Co": 1.12}}, "ground_state": {"method": "r²SCAN", "program": "dft", "energy_above_hull_meV_per_atom": 0, "magnetic_order": "ferromagnetic"}, "notes_on_the_results": {"notes": ["Another cut of this face gives 3.14 J/m², as the mean of its two sides.", "Another cut of this face gives 3.08 J/m², as the mean of its two sides."]}, "run_times": {"this_property": ["The learned potential PET-OMat, first guess at the structure, which DFT may not use (4 atoms): 13 s on 4 vCPUs (AMD EPYC).", "The learned potential PET-OMat, screening and relaxations of candidate slabs, 3 runs (at most 96 atoms): from 17 s (1 face) to 42 s (7 faces) on 16 vCPUs (Intel Xeon), summing to 79 s.", "r²SCAN relaxation in a fixed cell, 4 runs (spin-polarised, cell with vacuum): from 22 s (16 atoms, 81 k-points, 5 steps) to 3.0 min (32 atoms, 54 k-points, 7 steps) on 16 vCPUs (AMD EPYC), summing to 5.2 min.", "r²SCAN single point, 7 runs (spin-polarised): from 26 s (16 atoms, 196 k-points, cell with vacuum) to 3.7 min (32 atoms, 112 k-points, cell with vacuum) on 16 vCPUs (AMD EPYC), summing to 11 min.", "r²SCAN single point, 3 runs (4 atoms, spin-polarised): from 56 s (3,920 k-points) to 2.2 min (4,620 k-points) on 4 vCPUs (AMD EPYC), summing to 4.3 min.", "r²SCAN relaxation in a fixed cell, with its SCF unconverged, 2 runs (spin-polarised, cell with vacuum): 6.4 min (16 atoms, 81 k-points, 2 steps) and 17 min (32 atoms, 54 k-points) on 16 vCPUs (AMD EPYC).", "r²SCAN relaxation in a fixed cell (16 atoms, 81 k-points, spin-polarised, cell with vacuum, 6 steps): 6.5 min on 16 vCPUs (AMD EPYC).", "r²SCAN relaxation in a fixed cell (32 atoms, 54 k-points, spin-polarised, cell with vacuum, 10 steps): 85 min on 32 vCPUs (AMD EPYC).", "r²SCAN single point (16 atoms, 196 k-points, spin-polarised, cell with vacuum): 78 s on 16 vCPUs (AMD EPYC).", "Together these used 58 vCPU-hours.", "These runs were for 6 cuts of its faces together."]}}